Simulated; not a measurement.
{"formula": "RbNb(AsO4)2", "space_group": "C2/m", "property": "orbital make-up of the electronic states", "method": {"name": "r²SCAN, with Löwdin's projections of the states", "program": "our DFT code", "known_error": "In our tests on 61 crystals, our DFT code and VASP agreed within 0.05 eV on a centre and 1 point on a share nine times in ten, but another choice of orbitals often changes a share by 10 to 60% of itself, and typically moves a centre by 0.1 eV, or by 0.3 for an early metal's d and 0.7 for a metal's p."}, "notes": ["Our DFT code projects the states on free atoms' orbitals, made orthogonal by Löwdin's method, and our own script averages over energy, so counts and shares are approximate.", "A shell's centre is the mean energy of the middle 80% of its filled states, over all its element's atoms, and its marks are the means around their 10% and 90% points. Its count includes its share of the bonds, so a formally empty shell has one too.", "What a shell has below the lowest energy that is counted, as in the 2s bands of N, O and F, is left out, so its count can be short.", "Energies are from the valence-band top, and states are counted down to −12 eV, or −17 for Rb 4p and As 4s. A shell may have gaps between its marks, so its centre is a mean and needn't be a level. Weight in a distant band can pull a mark far out, and the centre too.", "The shares of the highest filled and the lowest empty state are means over any states that are degenerate with them. Those within 0.3 eV can differ, since a flatter band nearby can outweigh that state.", "The rest of the states lies in shells that aren't named, such as most elements' outer s, or in no orbital, as between the atoms. Most metals' empty p shells aren't projected on, so their neighbours' counts and shares take in part of that weight.", "These states are calculated without spin–orbit coupling, which would split Rb 4p.", "The remaining notes are on the crystal's structure and ground state.", "In a wide-gap oxide of Ti, V, Nb, Ta, Mo or W, the gap in r²SCAN is typically 0 to 15% below the measured edge of absorption, by our tests."], "structure": {"cell": {"a": 8.728, "b": 5.478, "c": 8.469, "beta": 94.24}, "sites": [["Rb", "2a", 0, 0, 0], ["Nb", "2c", 0, 0, 0.5], ["As", "4i", 0.3652, 0, 0.7042], ["O", "4i", 0.2198, 0, 0.5576], ["O", "4i", 0.3139, 0, 0.8847], ["O", "8j", 0.0252, 0.2525, 0.3362]], "relaxed_in": "r²SCAN", "starting_structure": "a calculated one, made by putting other elements into a structure from the Materials Project or the Crystallography Open Database and relaxing it with the learned potential PET-OMat"}, "values": {"filled_shells": {"Rb 4p": {"electrons_per_atom": 6.0, "centre_eV": -7.7, "lower_mark_eV": -7.8, "upper_mark_eV": -7.6}, "Nb 4d": {"electrons_per_atom": 2.5, "centre_eV": -4.15, "lower_mark_eV": -7.5, "upper_mark_eV": -2.1}, "As 4s": {"electrons_per_atom": 0.5, "centre_eV": -8.41, "lower_mark_eV": -9.0, "upper_mark_eV": -5.5}, "As 4p": {"electrons_per_atom": 1.2, "centre_eV": -4.47, "lower_mark_eV": -6.3, "upper_mark_eV": -1.3}, "O 2p": {"electrons_per_atom": 4.9, "centre_eV": -2.28, "lower_mark_eV": -5.9, "upper_mark_eV": -0.3}}, "shares_within_0.3_eV_of_the_valence_band_top_percent": {"O 2p": 96, "As 4p": 2, "the rest": 2}, "shares_within_0.3_eV_of_the_conduction_band_bottom_percent": {"Nb 4d": 63, "O 2p": 16, "As 4s": 10, "As 4p": 2, "the rest": 9}, "shares_of_the_highest_filled_state_percent": {"O 2p": 98, "As 4p": 1, "the rest": 1}, "shares_of_the_lowest_empty_state_percent": {"Nb 4d": 62, "O 2p": 14, "As 4s": 11, "As 4p": 2, "the rest": 9}}, "ground_state": {"method": "r²SCAN", "program": "our DFT code", "energy_above_hull_meV_per_atom": 0, "magnetic_order": "none"}, "notes_on_the_results": {"notes": ["The highest energy at which Rb 4p holds most of the states is −7.52 eV, and the next band begins 1.10 eV above that."]}, "run_times": {"this_property": ["Our DFT code, r²SCAN single point with density of states (12 atoms, 108 k-points, 1,008-point k-mesh for the density of states): 30 s on 16 vCPUs (Intel Xeon)."]}}